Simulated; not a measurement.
{"formula": "La3Au2Al7", "space_group": "R-3m", "property": "relaxed structure and formation energy", "method": {"name": "r²SCAN", "program": "dft", "known_error": "On alloys and other crystals with few anions or none in our tests, it missed measured formation enthalpies by 0.05 eV per atom and volumes by 1.5% on average. Its competing phases and elements may have used any of our builds. Put on one zero, their energies agreed within 0.13 meV per atom in nine of ten, but about one magnetic run in fifty ended in another state."}, "notes": ["A learned potential took the relaxation's first steps, and DFT finished it. No distortion of lower symmetry was looked for, except any that an order of spins or orbitals brings, so the crystal may be unstable against one.", "The values with spin–orbit coupling rest on a further run, with no atom moved. All the others leave it out.", "The hull is built from a list of measured and predicted phases of these elements, in the same method. Most of those were relaxed by a learned potential and then loosely by DFT, which in a few left the potential's cell as it was.", "In our tests the cohesive energies of 22 transition metals missed by 0.4 eV per atom on average, and a compound carries its elements' errors in proportion.", "The states at the Fermi level are averaged over about 0.1 eV.", "A label such as La1 counts that element's sites, in the structure's order.", "The formation energy is relative to double hcp La, fcc Au and fcc Al.", "Our list of phases has no other structure of this formula, so none was compared."], "values": {"formation_energy_eV_per_atom": -0.642, "energy_above_hull_meV_per_atom": 47, "cohesive_energy_eV_per_atom": 4.29, "band_gap_eV": 0.0, "states_at_fermi_level_per_eV_per_atom": 0.44, "unenhanced_sommerfeld_coefficient_mJ_per_K2_per_mol_of_atoms": 1.03, "density_g_per_cm3": 6.58, "volume_Å3_per_atom": 21.02, "magnetic_order": "none", "formation_energy_with_spin_orbit_eV_per_atom": -0.651, "band_gap_with_spin_orbit_eV": 0.0, "states_at_fermi_level_with_spin_orbit_per_eV_per_atom": 0.44, "dimensions_of_bonding": 3, "is_polar": false, "nearest_neighbours_Å": {"Au–Al": 2.66, "Al–Al": 2.78, "La–Au": 3.3, "La–Al": 3.32}, "neighbours": {"La1": "6 Au at 3.30 Å, 12 Al at 3.57 Å and 2 La at 3.84 Å", "La2": "12 Al (6 at 3.32, 3 at 3.35 and 3 at 3.36 Å) and 4 La (3 at 3.53 and 1 at 3.84 Å)", "Au": "6 Al (3 at 2.66 and 3 at 2.75 Å), 3 La at 3.30 Å and 3 Au at 3.30 Å", "Al1": "6 Al at 2.88 Å and 6 La at 3.35 Å [icosahedron]", "Al2": "2 Au at 2.66 and 2.75 Å, 5 Al (2 at 2.78, 1 at 2.88 and 2 at 2.93 Å) and 5 La (2 at 3.32, 1 at 3.36 and 2 at 3.57 Å) [icosahedron]"}, "lowest_mixture_of_other_formulas": [{"formula": "LaAuAl3", "space_group": "I4mm", "share_of_atoms": 0.625, "formation_energy_eV_per_atom": -0.721, "structure_is_from": "the Materials Project"}, {"formula": "LaAl2", "space_group": "Fd-3m", "share_of_atoms": 0.25, "formation_energy_eV_per_atom": -0.541, "structure_is_from": "the Materials Project"}, {"formula": "LaAuAl", "space_group": "Imm2", "share_of_atoms": 0.125, "formation_energy_eV_per_atom": -0.818, "structure_is_from": "OQMD"}], "energy_above_that_mixture_meV_per_atom": 47}, "structure": {"cell": {"a": 5.708, "c": 26.826}, "sites": [["La", "3a", 0, 0, 0], ["La", "6c", 0, 0, 0.1433], ["Au", "6c", 0, 0, 0.3369], ["Al", "3b", 0, 0, 0.5], ["Al", "18h", 0.1622, 0.8378, 0.2534]], "relaxed_in": "r²SCAN", "before_relaxation": {"source": "a calculated one from the Alexandria database", "space_group": "R-3m", "cell": {"a": 5.731, "c": 26.813}, "sites": [["La", "3a", 0, 0, 0], ["La", "6c", 0, 0, 0.1426], ["Au", "6c", 0, 0, 0.3369], ["Al", "3b", 0, 0, 0.5], ["Al", "18h", 0.162, 0.838, 0.2524]]}}, "notes_on_the_results": {"notes": ["No lower state came from starting with parallel or opposed spins."]}, "run_times": {"relaxation_and_ground_state": ["The learned potential PET-MAD, first guess at the structure, which DFT may not use (12 atoms): 12 s on 4 vCPUs (AMD EPYC).", "r²SCAN single point, 9 runs (12 atoms): from 9 s (196 k-points, light settings) to 30 s (196 k-points, spin-polarised, light settings) on 4 vCPUs (AMD EPYC), summing to 2.6 min.", "r²SCAN single point, 3 runs (24 atoms, spin-polarised, light settings): from 13 s (98 k-points) to 19 s (100 k-points) on 16 vCPUs (AMD EPYC), summing to 47 s.", "r²SCAN relaxation, 2 runs (12 atoms): 8 s (196 k-points, 5 steps) and 12 s (392 k-points, 4 steps) on 16 vCPUs (AMD EPYC).", "r²SCAN single point with band energies (12 atoms, 196 k-points, bands at 98 k-points): 10 s on 16 vCPUs (AMD EPYC).", "r²SCAN single point with density of states (12 atoms, 108 k-points, 864-point k-mesh for the density of states): 10 s on 16 vCPUs (AMD EPYC).", "r²SCAN+SOC single point with density of states (12 atoms, 108 k-points, 864-point k-mesh for the density of states): 25 s on 16 vCPUs (AMD EPYC).", "Together these used 41 vCPU-minutes."]}}